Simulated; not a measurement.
{"formula": "Li3YS3", "space_group": "R-3", "property": "electric field gradients and quadrupole couplings", "method": {"name": "r²SCAN", "program": "dft", "known_error": "In our tests on 74 crystals, 83 quadrupole couplings of various elements lay typically 10% from the measured ones, and within 25% four times in five, though small ones can be far off."}, "notes": ["The gradients are for atoms at rest. Vzz is the tensor's principal value of largest size. A coupling is the size of eQVzz/h, for the isotope's tabulated quadrupole moment Q (Stone, IAEA, INDC(NDS)-0833, 2021).", "The remaining notes are on the crystal's structure and ground state.", "The gap in r²SCAN is typically 20 to 30% too narrow, by our tests."], "values": {"sites": {"Li": {"Vzz_1e21_V_per_m2": -0.039, "asymmetry": 0.5, "Vzz_axis": "at 30° to its shortest bond (to S)", "isotope": "7Li", "quadrupole_coupling_size_MHz": 0.038, "highest_NQR_line_MHz": 0.02}, "Y": {"Vzz_1e21_V_per_m2": -1.06, "asymmetry": 0.0}, "S": {"Vzz_1e21_V_per_m2": 1.49, "asymmetry": 0.47, "isotope": "33S", "quadrupole_coupling_size_MHz": 2.51, "highest_NQR_line_MHz": 1.3}}}, "structure": {"cell": {"a": 6.966, "c": 19.305}, "sites": [["Li", "18f", 0.0102, 0.3044, 0.1215], ["Y", "6c", 0, 0, 0.3336], ["S", "18f", 0.0042, 0.3658, 0.9164]], "relaxed_in": "r²SCAN", "starting_structure": "a calculated one from the Alexandria database"}, "ground_state": {"method": "r²SCAN", "program": "dft", "energy_above_hull_meV_per_atom": 20, "magnetic_order": "none"}, "run_times": {"this_property": ["r²SCAN single point with electric field gradients (14 atoms, 162 k-points): 11 s on 4 vCPUs (AMD EPYC)."]}}